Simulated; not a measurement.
{"formula": "BaCo2(P2O7)2", "space_group": "P-1", "property": "vacancy", "of": {"defect": "Ba vacancy", "charge": 0}, "method": {"name": "r²SCAN+U (U = 2.3 eV on Co) supercell, relaxed in a fixed cell", "program": "dft", "known_error": ""}, "notes": ["Only the neutral defect was calculated, though in a crystal with a gap a charged one may cost less.", "The remaining notes are on the crystal's structure and ground state.", "In our tests on oxides, the gap in r²SCAN with a U missed measured ones by 0.5 eV on average, and was about as often too wide as too narrow.", "r²SCAN+U can choose the wrong magnetic order, or give one to a crystal that really has none."], "caution": "Some of these results are doubtful; see the notes after them.", "values": {"formation_energy_with_its_atom_put_in_its_element_eV": null, "element_as": null, "change_of_net_moment_muB": null}, "structure": {"cell": {"a": 6.124, "b": 6.25, "c": 7.849, "alpha": 96.1, "beta": 102.14, "gamma": 105.28}, "sites": [["Ba", "1a", 0, 0, 0], ["Co", "2i", 0.379, 0.6907, 0.2278], ["P", "2i", 0.1824, 0.4655, 0.8083], ["P", "2i", 0.4841, 0.2468, 0.3349], ["O", "2i", 0.0659, 0.6843, 0.2652], ["O", "2i", 0.2141, 0.6436, 0.9671], ["O", "2i", 0.2565, 0.5991, 0.6564], ["O", "2i", 0.3113, 0.3624, 0.2421], ["O", "2i", 0.3369, 0.3107, 0.8478], ["O", "2i", 0.4361, 0.0222, 0.2176], ["O", "2i", 0.475, 0.232, 0.5234]], "relaxed_in": "r²SCAN+U (U = 2.3 eV on Co)", "starting_structure": "a guess, made by putting other elements into another crystal's structure, and relaxing or resizing it with learned potentials"}, "ground_state": {"method": "r²SCAN+U", "program": "dft", "energy_above_hull_meV_per_atom": 13, "magnetic_order": "antiferromagnetic", "kind_of_order_is_decided_in_this_method": false}, "notes_on_the_results": {"notes": ["Those differ slightly, which adds to the error of any difference between the runs, and can by itself fail a check.", "Its energy isn't settled. It changes how the orbitals are filled over 5.0 Å away, so the supercell has left the crystal's state. In a supercell of 126 atoms that repeats every 12.2 Å, the calculation gave 11.59 eV for the vacancy, against bcc Ba (space group Im-3m). A lone vacancy's energy in this crystal may be very different, so nothing here counts as a value. A learned potential (PET-OMat) gave DFT its first guess. Two further starting structures for DFT had a new bond between two of the vacancy's anions. Those gave no clearly lower form."]}, "run_times": {"this_property": ["The learned potential PET-OMat, relaxations of a supercell with a vacancy (125 atoms, 1 defect position): 4.1 min on 16 vCPUs (AMD EPYC).", "r²SCAN+U relaxation in a fixed cell, 9 runs (8 k-points, spin-polarised): from 3.6 min (126 atoms, 7 steps) to 18 min (125 atoms, 17 steps) on 16 vCPUs (AMD EPYC), summing to 94 min.", "r²SCAN+U relaxation in a fixed cell (125 atoms, 8 k-points, spin-polarised, 11 steps): 2.2 h on 16 vCPUs (AMD EPYC).", "r²SCAN+U single point, 3 runs (spin-polarised): from 30 s (42 atoms, 24 k-points) to 2.8 min (125 atoms, 12 k-points) on 16 vCPUs (AMD EPYC), summing to 4.0 min.", "Together these used 62 vCPU-hours.", "Its runs, timed or not, include those on the perfect crystal, but not any shared ones behind its element's energy."]}}